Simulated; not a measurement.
{"formula": "PtS2", "space_group": "P-3m1", "property": "point defect", "of": {"defect": "F on S's site"}, "method": {"name": "r²SCAN+rVV10 supercell at one k-point, searched from several starting structures in PBEsol, corrected for its size, and set against HSE06's band edges", "program": "VASP 6.6.1, with our DFT code for the band edges and the permittivity, and pydefect 0.10.1 for the correction", "known_error": "Twenty donors' levels were 0.15 eV from measured ones on average, but the seven deeper than 0.1 eV were 0.4 off and the worst 1.4; formation energies were 0.5 eV off for Schottky and Frenkel pairs, nearly all in halides, and a like calculation of neutral oxygen vacancies was 0.8 eV off."}, "notes": ["Charges from +1 to −1 were calculated, in a supercell of 54 atoms whose images lie 10.7 Å apart. There, at one mean-value k-point, away from Γ, VASP relaxed eight defect structures with PBEsol, and then, with r²SCAN+rVV10, the best at each charge that the defect held. A relaxation stops, often at its first step in the second functional, once it is predicted to gain under 4 meV more in the first or 8 meV in the second, and that gain is counted. One that runs out of steps may have up to 50 meV left. The size correction (after Kumagai and Oba) uses a static permittivity of 9.9 to 19.4 by axis.", "F₂ is taken as no richer than at 1000 K and 1 bar, and all else is at 0 K."], "caution": "Some of these results are doubtful; see the notes after them.", "structure": {"cell": {"a": 3.552, "c": 5.127}, "sites": [["Pt", "1a", 0, 0, 0], ["S", "2d", "1/3", "2/3", 0.2391]], "relaxed_in": "r²SCAN+rVV10", "starting_structure": "a measured one from the Crystallography Open Database"}, "values": {"host_band_gap_eV": 1.22, "stable_charges": [1, 0], "transition_levels": [{"charges": "+1/0", "above_valence_band_eV": 0.46, "below_conduction_band_eV": 0.76}], "formation_energy_with_fermi_level_at_valence_band_top_eV": {"+1": 0.69, "0": 1.15, "-1": 2.45}, "formation_energy_with_fermi_level_in_mid_gap_eV": 1.15, "growth_for_these_energies": {"favours_the_defect": "most", "chemical_potentials_from_elements_at_0_K_eV": {"F": -2.24, "S": -0.3}, "in_equilibrium_with": ["solid PtS from the Materials Project", "solid SF₆ from the Materials Project"]}, "unpaired_electrons": {"+1": 0, "0": 1}, "capture_of_a_carrier": {"charge_before": 1, "captures": "electron", "zero_phonon_line_eV": 0.76, "relaxation_energy_eV": 0.08, "mean_phonon_energy_meV": null, "huang_rhys_factor": null, "classical_barrier_to_nonradiative_capture_eV": null, "emission_peak_if_radiative_eV": 0.68, "emission_width_at_300_K_eV": 0.15}}, "ground_state": {"method": "r²SCAN+rVV10", "program": "our DFT code", "energy_above_hull_meV_per_atom": 0, "magnetic_order": "none"}, "notes_on_the_results": {"notes": ["Aligned by the mean electrostatic potential, HSE06's valence-band top lies 0.21 eV below r²SCAN+rVV10's, and its conduction-band bottom 0.24 eV above r²SCAN+rVV10's, whose gap is 0.77 eV with the supercell's settings. These values leave out spin–orbit coupling, which widens the ground state's gap by 0.05 eV. Unless it is said below, a deep level stays put while those edges move, so its depth changes by that edge's shift.", "No negative state was found to be stable in the gap (though the crossing (0/−1) lies only 0.08 eV inside the conduction band).", "At a charge of +1, it has 3 Pt at 2.27 to 2.30 Å, where S had 3 Pt at 2.39 Å, and lies 0.3 Å off the site. At a charge of 0, with one unpaired electron and 68% of the atoms' spin on three Pt and two S, it has 3 Pt at 2.26 to 2.37 Å, where S had 3 Pt at 2.39 Å, and lies 0.3 Å off the site.", "At a charge of +1 the defect can capture an electron from the conduction-band bottom, which frees 0.76 eV. The atoms then move, by 0.9 amu^½ Å in mass-weighted distance, and give 0.08 eV to phonons, so the emission peaks at 0.68 eV. They relax too little within the cell for the phonons' energy to be told from noise, but by a classical estimate the band is 0.15 eV wide at half its height at 300 K. As it came, that energy is 35 meV, for a Huang–Rhys factor of 2.2, which is only for information. The two states' parabolas cross 1.6 eV up, which is the classical barrier to capture without light. Any error in HSE06's gap passes into these energies. With so little relaxation the barrier can't be told from noise either. In our tests in GaN, this method's emission peaks were 0.15 to 0.9 eV too low.", "At a charge of −1, where it isn't stable, the last carriers may be the band's own, which only so small a cell holds near the defect. Only the nearest neighbours are listed, so longer bonds may be left out.", "The remaining notes are on the crystal's structure and ground state.", "At its size, the gap in r²SCAN+rVV10 is typically 20 to 40% too narrow, by our tests, and can be under half the real one."]}, "run_times": {"this_property": ["Our DFT code, r²SCAN single point, 2 runs (3 atoms): 2 s (240 k-points) and 7 s (864 k-points) on 4 vCPUs (Intel Xeon).", "Our DFT code, r²SCAN single point with band energies, 4 runs (3 atoms): from 2 s (384 k-points, bands at 4 k-points) to 11 s (450 k-points, bands at 232 k-points) on 4 vCPUs, summing to 23 s.", "Our DFT code, HSE06 single point with band energies (3 atoms, 288 k-points, bands at 3 k-points): 16 s on 16 vCPUs (AMD EPYC).", "Our DFT code, HSE06 single point (3 atoms, 288 k-points): 7 s on 16 vCPUs (AMD EPYC).", "Our DFT code, r²SCAN DFPT Γ-point phonons, permittivity and Born charges with their ground state (3 atoms, 450 k-points, 576-point k-mesh for the field's response in a reduced basis): 79 s on 4 vCPUs (AMD EPYC).", "pydefect, finite-size charge corrections, 8 runs: 2 to 3 s each on 4 vCPUs, summing to 22 s.", "Its runs, timed or not, include those on the perfect crystal, and any on an element, but not those behind its hull of competing phases."]}}